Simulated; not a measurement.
{"material": "amorphous Si₅₈Al₃₀Zr₁₂ oxynitride with 35% N", "nominal_atomic_percent": {"Al": 11.65, "N": 21.4, "O": 39.75, "Si": 22.53, "Zr": 4.66}, "how_its_cells_were_made": "The learned potential PET-MAD-S 1.6 cooled 6 melts of about 102 atoms (starting temperature 3600 to 4300 K) at 80 to 94 K/ps, with its pressure corrected to DFT's, to 45% of their starting temperature, and then to 300 K in a few ps. VASP, in r²SCAN+rVV10 without spin, then relaxed each glass's atoms and volume at 0 K. Springs kept the hot anions from pairing. So fast a quench leaves more disorder than a real glass has, and the composition may really crystallise or unmix.", "cell": "Number 4 of 6. One cell's values scatter about the glass's.", "atoms_in_the_cell": {"Al": 11, "N": 21, "O": 39, "Si": 23, "Zr": 4}, "structure": {"method": "A learned potential's quench, last relaxed in r²SCAN+rVV10 by our DFT code.", "cubic_cell_side_angstrom": 10.545, "positions_angstrom": {"Al": [[4.12, 5.11, 5.62], [4.4, 6.54, 2.94], [6.16, 9.28, 3.11], [4.28, 0.59, 8.39], [0.85, 4.29, 4.96], [7.83, 9.07, 5.57], [3.76, 0.86, 4.91], [4.36, 2.96, 7.22], [9.16, 1.06, 7.24], [2.11, 8.53, 1.82], [0.36, 9.35, 6.19]], "N": [[4.67, 2.28, 8.86], [10.27, 6.34, 10.4], [9.87, 2.02, 5.67], [1.17, 4.07, 9.3], [4.85, 10.33, 3.82], [0.56, 0.33, 7.27], [1.56, 3.3, 6.49], [3.57, 8.6, 0.66], [6.91, 8.52, 7.23], [5.23, 6.34, 6.48], [5.0, 6.39, 9.47], [1.65, 8.09, 5.96], [7.87, 9.64, 3.7], [3.5, 4.73, 7.5], [7.63, 7.19, 5.12], [8.74, 8.53, 9.67], [0.88, 8.52, 8.75], [10.36, 0.78, 2.68], [8.9, 4.29, 9.57], [10.37, 2.6, 0.69], [1.91, 1.02, 4.93]], "O": [[7.72, 5.98, 7.63], [6.5, 1.76, 2.78], [8.85, 0.08, 0.98], [6.98, 1.78, 10.24], [8.07, 0.34, 5.89], [9.36, 8.75, 6.76], [0.48, 3.5, 3.44], [5.49, 3.85, 0.6], [9.84, 2.11, 8.51], [2.07, 5.62, 4.95], [5.27, 10.13, 9.56], [0.37, 7.42, 3.63], [5.83, 7.53, 3.22], [8.19, 0.02, 8.35], [2.83, 7.39, 3.2], [4.4, 5.11, 3.88], [1.13, 5.98, 7.58], [8.02, 3.43, 7.08], [1.32, 4.73, 1.37], [4.68, 6.17, 1.23], [6.39, 4.24, 9.0], [2.4, 6.42, 10.36], [3.27, 7.46, 8.04], [4.17, 2.23, 3.61], [7.81, 3.02, 4.56], [4.32, 0.76, 1.26], [0.55, 0.26, 10.23], [2.01, 9.89, 2.84], [8.37, 7.28, 2.46], [7.32, 5.94, 0.38], [2.75, 10.52, 8.83], [5.14, 3.57, 5.75], [10.44, 9.86, 4.56], [0.43, 8.53, 1.03], [4.16, 1.17, 6.63], [9.27, 4.71, 1.73], [9.79, 4.77, 5.5], [6.92, 5.17, 3.24], [6.13, 9.52, 1.28]], "Si": [[1.19, 10.27, 8.81], [10.31, 8.01, 10.05], [4.35, 6.23, 7.9], [5.83, 5.38, 0.06], [7.31, 6.7, 3.56], [0.96, 1.72, 6.19], [1.79, 4.46, 7.75], [4.67, 9.88, 0.53], [3.87, 7.05, 0.01], [1.17, 5.39, 10.45], [10.27, 0.94, 0.97], [10.22, 3.18, 9.59], [1.7, 7.17, 4.51], [8.32, 8.88, 8.06], [1.72, 7.49, 7.58], [6.83, 6.94, 6.59], [8.87, 5.43, 0.32], [1.04, 0.26, 3.71], [8.92, 3.46, 5.7], [0.09, 3.81, 1.92], [7.85, 4.52, 8.28], [4.97, 1.09, 2.74], [5.85, 2.85, 9.85]], "Zr": [[7.42, 10.37, 10.24], [9.63, 8.74, 2.78], [8.54, 1.05, 4.02], [5.93, 3.56, 3.83]]}}, "density": {"method": "The volume that VASP's r²SCAN+rVV10 gave after the learned potential's quench.", "known_error": "It was 4% from the measured density (root mean square) in 45 oxide glasses and dense films.", "g_per_cm3": 3.15}, "thermal_conductivity": {"method": "Calculated by the harmonic theory of Allen and Feldman, in r²SCAN+rVV10 without spin, by our plane-wave PAW DFT code. That relaxed the cell's atoms again at its volume, to 0.003 eV/Å, and found its force constants by perturbation theory, at 500 eV and Γ. They were interpolated to 4×4×4 wavevectors, with the long-ranged forces of the Born charges. A mode's diffusivity sums its couplings to the others by the heat flux, and we gave that sum's delta function a Gaussian's standard deviation of 1.6 meV, which is four spacings of the lower half of the modes. The modes have Bose–Einstein statistics, and the structure is frozen at every temperature. Anharmonicity, the long free paths of sound waves, any electrons' heat and a film's interfaces are left out.", "known_error": "It usually reads low, and it failed its check on films. For about 55 bulk oxide glasses at room temperature, it gave a median 0.8 of the measured value, and 0.65 to 1.1 for eight in ten. About a quarter of those were measured as diffusivities, which we multiplied by our own heat capacities. For 19 oxide and nitride films the median was 0.8 too, but that range was 0.5 to 1.6, and it predicted the changes between one laboratory's films no better than assuming none. In–Zn and In–Ga–Zn oxides read 0.45 to 0.75, and no oxide of Hf or Zr could be checked. Other temperatures are nearly unchecked, and the cold values can be much lower still, as Si₃N₄'s was at 100 K.", "at_300_k_w_per_m_k": 1.06, "along_x_y_and_z_at_300_k_w_per_m_k": [0.919, 1.12, 1.13], "by_temperature_w_per_m_k": {"100 K": 0.431, "150 K": 0.657, "200 K": 0.83, "250 K": 0.96, "300 K": 1.06, "400 K": 1.19, "500 K": 1.27, "600 K": 1.32}}, "dielectric_response": {"method": "Perturbation theory in r²SCAN+rVV10 by our DFT code, on a shifted 2×2×2 mesh, with the ions' part from the harmonic modes at Γ. One soft mode can dominate that part in a cell.", "known_error": "These weren't themselves checked against measurements. In 356 oxide cells both constants were a median 2% above those of a method in VASP, whose static constant erred by about 25% against measured oxides. That one was 1.6 to 1.8 times too high for five of nine films with much La or Zr, and only 0.4 to 0.6 of the four highest measured constants, those of Nb₂O₅, SrTa₂O₆, LaLuO₃ and a bismuth borate.", "electronic_dielectric_constant": 3.27, "static_dielectric_constant": 8.35, "mean_born_charges_e": {"Al": 2.79, "N": -2.25, "O": -1.96, "Si": 3.25, "Zr": 4.58}}, "run_times": ["r²SCAN+rVV10 relaxation, perturbation theory with a field and Allen–Feldman sums in our DFT code (98 atoms): 365 s on 16 vCPUs (AMD EPYC)."]}